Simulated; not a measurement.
{"formula": "NaZnVCl6", "space_group": "P-31c", "property": "band gap", "method": {"name": "HSE06, without phonons or spin–orbit coupling", "program": "dft", "known_error": "In our tests on 44 magnetic insulators of 3d metals, HSE06 missed the measured gap, mostly an edge of absorption, by 0.7 eV on average, and was usually too wide."}, "notes": ["Whether the gap is direct is judged in the zone of the magnetic cell, which is twice as large as the crystal's primitive cell and folds its bands.", "Excitations within a partly filled d shell can absorb light far below this gap.", "The remaining notes are on the crystal's structure and ground state.", "r²SCAN+U can choose the wrong magnetic order, or give one to a crystal that really has none."], "caution": "The crystal's structure or ground state is in some doubt; see the notes after the results.", "structure": {"cell": {"a": 6.261, "c": 12.196}, "sites": [["Na", "2b", 0, 0, 0], ["Zn", "2c", "1/3", "2/3", 0.25], ["V", "2d", "2/3", "1/3", 0.25], ["Cl", "12i", 0.0076, 0.3623, 0.6387]], "relaxed_in": "r²SCAN+U (U = 1 eV on V)", "starting_structure": "a calculated one from the Alexandria database"}, "values": {"band_gap_eV": 2.83, "gap_type": "direct", "least_direct_gap_eV": 2.83, "sizes_of_the_largest_moments_within_atomic_spheres_μB": {"V": 1.76}}, "ground_state": {"method": "r²SCAN+U", "program": "dft", "energy_above_hull_meV_per_atom": 22, "band_gap_eV": 1.52, "magnetic_order": "antiferromagnetic", "kind_of_order_is_decided_in_this_method": false}, "notes_on_the_results": {"notes": ["The remaining notes are on the crystal's structure and ground state.", "The magnetic order is undecided, since the lowest states are too close to rank with confidence.", "The gap depends on the order: in r²SCAN+U and on the same k-points, another state, with a net moment of 2.0 μB per formula unit, has a gap that is 0.21 eV narrower."]}, "run_times": {"this_property": ["HSE06 single point with band energies (36 atoms, 8 k-points, bands at 4 k-points, spin-polarised): 54 s on 32 vCPUs (AMD EPYC)."]}}